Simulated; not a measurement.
{"material": "amorphous SiO₂/largely crystalline HfO₂ with an oxide layer of 75% Dy and 25% Al", "family": "dipole layers between amorphous silica and largely crystalline hafnia", "design": {"dopant": "Dy", "codopant": "Al", "share": 25}, "added_cations_1e14_per_cm2": {"Al": 1.81, "Dy": 5.44}, "method": "Learned potentials made this structure. NEP89 quenched the two films, and PET-MAD relaxed them, and then, with every mass set to 25 u, melted the middle of the stack at 5000 K, held it at 3200 K for 4.5 ps, cooled it to 1400 K in 9 ps and then to 100 K, and relaxed it. r²SCAN in our DFT code at 500 eV (PAW, Γ point, dipole correction) then relaxed it for up to 12 steps, towards 0.12 eV/Å. Atoms tagged 0 stayed where the potentials put them, and those tagged 2 moved as one body. The undoped stacks' and crystalline oxides' values were calculated beforehand in our DFT code, with the same PAW files. A threshold shift is the vacuum step of a blank, which is the same stack with a layer of HfO₂, less this stack's. The learned potential is poor for open 4f shells, so it melted Y in place of Dy, and only the DFT relaxation tells the two apart. There Dy is trivalent, with its 4f electrons held in the core, so their levels are left out of the gap.", "check_against_measurements": "This method missed its check: for six elements, differences between mean shifts were 0.32 V off, where 0.25 was allowed and predicting no change gives 0.44. That supports a large change's direction, and not its size. The other quantities are unchecked. Measured with Al alone, in other stacks: +40 mV for each 10¹⁴/cm² (Suarez-Segovia et al., IEEE Electron Device Letters), and +0.12 V for 0.56 nm of its oxide (Zheng et al., IEEE Transactions on Electron Devices, 2022). Measured with Dy alone, in other stacks: about −0.25 V from a 1 nm cap, of which an unknown share reached the interface (Van Elshocht et al., Journal of Vacuum Science and Technology B 27, 209, 2009).", "limits": "There is no silicon channel, gate metal or fixed charge, and the layer was put at the interface by hand. The potentials have no explicit long-range electrostatics. PET-MAD's energies favour large dipoles more than r²SCAN's do, so it probably exaggerates differences between layers. The slab's free faces can set its gap. The melt's height is fixed by an assumed volume for each oxide, which the added thickness mostly repeats.", "note": "This is one small glass. Its step scatters from glass to glass by 0.6 to 1.2 V, depending on the layer, so only the mean of many is a prediction. A state's shares are as our DFT code divides it among the atoms, and another division would give other shares.", "caution": "Some of these results are doubtful; see the notes after them.", "zero_of_the_shifts": "The blank only adds HfO₂ to HfO₂, which should shift nothing, yet its vacuum step lies 0.26 ± 0.05 V from that of the stack with no layer, for an unknown cause. So the zero of these shifts is unsure by about that much, and those from the blank were mostly more negative than the measured ones.", "threshold_shift_of_all_cells_V": {"mean": -0.287, "standard_error": 0.082, "cells": 128, "mean_from_the_stack_with_no_layer": -0.023}, "r2SCAN": {"vacuum_step_hafnia_less_silica_eV": -0.972, "slab_gap_eV": 4.428, "highest_filled_state_shares": {"Si": 0.0, "O": 0.95, "Hf": 0.04, "Al": 0.0, "Dy": 0.0}, "lowest_empty_state_shares": {"Si": 0.02, "O": 0.49, "Hf": 0.43, "Al": 0.01, "Dy": 0.04}, "threshold_shift_V": -0.447, "largest_force_left_eV_per_angstrom": 0.093, "dopants": {"Al": {"effective_coordination_number": 4.41, "oxygen_bond_angstrom": 1.823, "share_of_its_oxygens_on_Si": 0.11, "share_of_its_oxygens_on_Hf": 0.89}, "Dy": {"effective_coordination_number": 5.11, "oxygen_bond_angstrom": 2.251, "share_of_its_oxygens_on_Si": 0.63, "share_of_its_oxygens_on_Hf": 0.52}}, "Si_O_Si_bridges": 40, "oxygens_on_one_Si": 16, "O_O_bonds": 0}, "structure_from_the_learned_potentials": {"cell_angstrom": [10.5, 10.5, 29.0], "elements": "Si O O Si Si Si Si O O Si Si O Si O O O O O O Si O O Si O O O O Si O Si O Si O O O O O O Si O O O Si O Si O Si Si O Si O Si Si O O Si O O O O O O O Si O Si O O O O O O O O O Hf Hf Hf O O O Hf O Hf O Hf O Hf Hf Hf O O O Hf O O Hf Hf O O Hf Hf O O O Hf O O Hf O O Hf O O O O O Hf Hf O O Hf O O Hf O O Hf Hf O O O O O O O O O O O Hf O O O Al O O Al Dy O Dy O O O O O Dy O O Dy Dy O O Dy", "tags": "00011000001101010111011001100101111101110100111110001101111001001010101012121222221222212211211211212121112211121121212211221222211121121121112211111111111111111111", "positions_angstrom": [[0.76, 0.581, 5.865], [4.452, 4.374, 8.031], [8.65, 3.185, 6.754], [3.954, 3.588, 12.107], [6.842, 3.042, 12.912], [4.683, 7.5, 6.565], [5.706, 1.906, 5.958], [0.191, 9.733, 6.572], [2.17, 0.05, 5.213], [8.631, 1.666, 6.165], [5.959, 6.802, 10.413], [4.474, 6.313, 9.956], [9.533, 9.768, 7.715], [7.622, 1.802, 12.21], [4.379, 6.017, 5.952], [2.42, 7.33, 12.377], [1.183, 1.844, 6.791], [0.141, 1.096, 11.569], [7.949, 4.125, 13.195], [7.907, 0.235, 12.47], [5.341, 3.475, 5.693], [5.478, 10.3, 9.647], [5.493, 1.313, 15.098], [3.704, 10.429, 7.468], [3.813, 7.754, 7.921], [3.878, 10.254, 11.763], [0.244, 6.393, 11.274], [9.352, 4.511, 7.358], [2.787, 3.875, 6.054], [2.938, 6.307, 13.483], [4.206, 8.718, 5.574], [8.005, 6.644, 15.556], [10.226, 10.026, 9.186], [4.454, 1.82, 16.191], [6.62, 0.222, 15.442], [6.367, 10.105, 12.438], [7.197, 1.58, 5.415], [5.534, 8.194, 11.164], [3.609, 3.412, 9.09], [6.788, 5.945, 11.443], [8.646, 0.603, 7.408], [3.3, 3.908, 10.621], [1.56, 3.396, 7.002], [2.054, 3.38, 8.547], [3.17, 6.968, 9.183], [9.43, 5.904, 15.242], [1.29, 7.686, 11.274], [3.346, 0.599, 13.054], [2.096, 5.835, 8.88], [7.62, 7.162, 7.713], [9.89, 1.242, 5.172], [4.726, 0.668, 8.498], [5.315, 9.764, 11.185], [3.353, 2.194, 12.694], [8.622, 8.436, 7.71], [10.164, 10.26, 10.816], [7.007, 7.0, 9.186], [3.977, 1.862, 9.339], [5.55, 3.472, 11.981], [9.582, 4.357, 8.954], [0.354, 4.46, 6.723], [0.416, 8.996, 11.552], [4.675, 0.869, 5.238], [4.265, 4.461, 6.407], [8.567, 10.033, 11.176], [3.661, 10.243, 5.843], [2.274, 8.047, 10.017], [8.454, 5.859, 7.129], [4.128, 7.02, 14.3], [5.608, 1.663, 7.575], [6.108, 2.536, 14.28], [6.298, 7.531, 6.826], [4.953, 5.103, 20.164], [6.558, 1.582, 23.826], [9.845, 10.114, 17.941], [5.12, 1.58, 22.3], [8.447, 10.239, 16.25], [10.376, 5.076, 22.296], [6.232, 10.329, 22.013], [9.003, 5.075, 23.764], [3.707, 6.836, 21.82], [10.37, 1.58, 22.297], [9.772, 1.278, 16.08], [5.118, 8.582, 22.306], [3.705, 10.334, 21.817], [7.706, 10.329, 23.398], [8.965, 3.32, 21.812], [3.31, 6.644, 19.766], [7.708, 6.828, 23.398], [7.709, 3.325, 23.396], [2.285, 8.411, 19.799], [2.356, 4.807, 19.946], [3.747, 8.586, 23.778], [0.595, 4.711, 15.426], [4.924, 8.521, 16.366], [8.958, 6.83, 21.813], [3.381, 10.239, 19.75], [8.633, 10.421, 19.638], [1.306, 8.581, 23.825], [10.124, 5.154, 20.176], [2.456, 6.83, 23.402], [8.954, 3.278, 19.707], [6.241, 3.329, 22.004], [7.757, 1.75, 19.605], [1.874, 1.721, 16.236], [3.826, 3.34, 19.708], [0.992, 3.328, 22.005], [6.564, 5.076, 23.826], [0.595, 1.524, 17.801], [4.421, 10.235, 18.119], [10.466, 3.64, 18.042], [2.457, 3.328, 23.399], [3.387, 4.835, 12.953], [1.668, 6.448, 18.263], [0.985, 6.83, 22.012], [4.792, 8.626, 20.116], [0.983, 10.331, 22.011], [8.579, 7.012, 19.667], [2.453, 10.331, 23.402], [8.999, 8.58, 23.768], [6.882, 7.052, 18.527], [5.916, 8.812, 18.366], [3.748, 1.581, 23.774], [3.714, 3.327, 21.816], [6.08, 5.262, 18.124], [6.233, 6.831, 22.014], [1.312, 5.078, 23.825], [10.37, 8.581, 22.298], [5.125, 5.078, 22.301], [6.967, 5.67, 16.345], [4.432, 6.632, 18.125], [10.077, 8.616, 20.178], [8.955, 10.331, 21.811], [2.39, 4.449, 16.376], [7.694, 4.762, 19.215], [6.559, 8.579, 23.828], [4.507, 1.516, 20.224], [7.309, 10.23, 17.905], [1.306, 1.584, 23.826], [10.297, 1.58, 19.946], [0.752, 8.44, 18.39], [4.637, 3.798, 17.858], [3.752, 5.079, 23.77], [8.999, 1.575, 23.771], [0.892, 4.964, 18.936], [0.415, 3.486, 14.023], [2.446, 2.521, 18.512], [3.212, 2.948, 16.893], [0.187, 1.342, 13.885], [7.512, 8.809, 19.98], [3.138, 6.809, 16.388], [1.801, 10.473, 18.418], [1.837, 8.529, 16.596], [7.353, 6.979, 14.058], [4.494, 0.258, 14.223], [8.749, 10.491, 13.839], [8.536, 5.978, 12.555], [8.059, 8.246, 16.02], [2.02, 0.149, 13.8], [0.829, 4.643, 10.047], [3.085, 10.296, 16.358], [9.7, 7.146, 18.098], [1.705, 6.124, 14.543], [5.826, 8.542, 14.477]]}, "structure_after_r2SCAN": {"cell_angstrom": [10.5, 10.5, 29.0], "elements": "Si O O Si Si Si Si O O Si Si O Si O O O O O O Si O O Si O O O O Si O Si O Si O O O O O O Si O O O Si O Si O Si Si O Si O Si Si O O Si O O O O O O O Si O Si O O O O O O O O O Hf Hf Hf O O O Hf O Hf O Hf O Hf Hf Hf O O O Hf O O Hf Hf O O Hf Hf O O O Hf O O Hf O O Hf O O O O O Hf Hf O O Hf O O Hf O O Hf Hf O O O O O O O O O O O Hf O O O Al O O Al Dy O Dy O O O O O Dy O O Dy Dy O O Dy", "tags": "00011000001101010111011001100101111101110100111110001101111001001010101012121222221222212211211211212121112211121121212211221222211121121121112211111111111111111111", "positions_angstrom": [[0.76, 0.581, 5.865], [4.452, 4.374, 8.031], [8.65, 3.185, 6.754], [4.032, 3.763, 12.035], [6.926, 3.186, 12.643], [4.683, 7.5, 6.565], [5.706, 1.906, 5.958], [0.191, 9.733, 6.572], [2.17, 0.05, 5.213], [8.631, 1.666, 6.165], [5.933, 6.882, 10.419], [4.447, 6.383, 9.977], [9.533, 9.768, 7.715], [7.585, 1.901, 11.903], [4.379, 6.017, 5.952], [2.502, 7.393, 12.172], [1.183, 1.844, 6.791], [0.136, 1.213, 11.483], [8.123, 4.185, 12.909], [7.937, 0.391, 12.349], [5.341, 3.475, 5.693], [5.521, 10.329, 9.623], [5.558, 1.602, 14.942], [3.704, 10.429, 7.468], [3.813, 7.754, 7.921], [3.91, 10.4, 11.726], [0.228, 6.512, 11.192], [9.352, 4.511, 7.358], [2.787, 3.875, 6.054], [3.053, 6.502, 13.366], [4.206, 8.718, 5.574], [8.111, 6.945, 15.432], [10.252, 10.046, 9.162], [4.517, 2.205, 15.98], [6.666, 0.513, 15.33], [6.413, 10.208, 12.39], [7.197, 1.58, 5.415], [5.504, 8.274, 11.17], [3.604, 3.419, 9.086], [6.775, 6.054, 11.457], [8.646, 0.603, 7.408], [3.289, 3.985, 10.586], [1.56, 3.396, 7.002], [2.054, 3.38, 8.547], [3.142, 6.999, 9.174], [9.518, 6.168, 15.106], [1.294, 7.783, 11.172], [3.395, 0.795, 12.987], [2.077, 5.849, 8.9], [7.62, 7.162, 7.713], [9.89, 1.242, 5.172], [4.726, 0.668, 8.498], [5.332, 9.846, 11.17], [3.425, 2.386, 12.652], [8.622, 8.436, 7.71], [10.201, 10.336, 10.778], [6.986, 7.04, 9.184], [3.973, 1.868, 9.34], [5.61, 3.622, 11.76], [9.582, 4.357, 8.954], [0.354, 4.46, 6.723], [0.485, 9.112, 11.543], [4.675, 0.869, 5.238], [4.265, 4.461, 6.407], [8.616, 10.065, 11.143], [3.661, 10.243, 5.843], [2.211, 8.144, 9.873], [8.454, 5.859, 7.129], [4.201, 7.301, 14.168], [5.608, 1.663, 7.575], [6.22, 2.746, 14.048], [6.298, 7.531, 6.826], [4.995, 5.506, 19.997], [6.601, 2.004, 23.652], [9.915, 10.516, 17.767], [5.162, 2.003, 22.126], [8.516, 10.578, 16.081], [10.418, 5.498, 22.122], [6.275, 10.752, 21.839], [9.045, 5.497, 23.59], [3.749, 7.258, 21.646], [10.413, 2.002, 22.123], [9.823, 1.642, 15.892], [5.16, 9.004, 22.132], [3.747, 10.756, 21.643], [7.748, 10.751, 23.224], [9.007, 3.743, 21.638], [3.332, 7.041, 19.604], [7.751, 7.25, 23.224], [7.751, 3.748, 23.222], [2.342, 8.824, 19.618], [2.395, 5.198, 19.758], [3.789, 9.008, 23.604], [0.686, 4.958, 15.269], [4.925, 8.856, 16.253], [9.001, 7.253, 21.639], [3.446, 10.651, 19.576], [8.693, 10.825, 19.47], [1.349, 9.003, 23.651], [10.182, 5.56, 19.992], [2.498, 7.253, 23.228], [8.998, 3.697, 19.532], [6.284, 3.751, 21.83], [7.82, 2.16, 19.434], [1.923, 2.12, 16.057], [3.868, 3.737, 19.536], [1.034, 3.75, 21.831], [6.606, 5.499, 23.652], [0.647, 1.913, 17.643], [4.488, 10.663, 17.947], [10.519, 4.045, 17.838], [2.5, 3.75, 23.225], [3.564, 5.02, 12.922], [1.682, 6.864, 18.111], [1.027, 7.252, 21.838], [4.84, 9.055, 19.944], [1.025, 10.754, 21.837], [8.602, 7.419, 19.5], [2.496, 10.754, 23.228], [9.041, 9.003, 23.594], [6.884, 7.455, 18.388], [5.972, 9.238, 18.208], [3.791, 2.003, 23.6], [3.756, 3.749, 21.642], [6.108, 5.654, 18.011], [6.276, 7.254, 21.84], [1.354, 5.5, 23.651], [10.412, 9.003, 22.124], [5.167, 5.5, 22.127], [7.075, 6.005, 16.253], [4.438, 6.974, 17.966], [10.122, 9.044, 20.008], [8.997, 10.753, 21.637], [2.453, 4.82, 16.265], [7.729, 5.187, 19.112], [6.601, 9.002, 23.654], [4.564, 1.924, 20.052], [7.395, 10.615, 17.74], [1.348, 2.006, 23.652], [10.358, 2.001, 19.758], [0.796, 8.848, 18.228], [4.708, 4.152, 17.697], [3.794, 5.502, 23.596], [9.041, 1.997, 23.597], [0.938, 5.363, 18.749], [0.542, 3.786, 13.805], [2.502, 2.883, 18.349], [3.285, 3.311, 16.728], [0.254, 1.637, 13.766], [7.554, 9.227, 19.813], [3.148, 7.188, 16.234], [1.865, 10.866, 18.229], [1.862, 8.913, 16.425], [7.441, 7.199, 13.933], [4.554, 0.493, 14.142], [8.78, 10.796, 13.733], [8.596, 6.144, 12.455], [8.095, 8.572, 15.827], [2.063, 0.383, 13.743], [0.811, 4.672, 10.08], [3.127, 10.661, 16.203], [9.701, 7.586, 17.927], [1.786, 6.386, 14.394], [5.921, 8.783, 14.406]]}, "notes_on_the_results": {"known_limit": "Where our DFT code holds a lanthanide's 4f shell in the core, it uses pslibrary's PAW files with an added f projector. That projector was set by agreement with VASP, so a repeat in VASP isn't wholly independent. "}, "run_times": ["melt and quench of 2 cells with the learned potential PET-MAD, 64 runs (164 atoms): 2,226 to 5,604 s each on 4 vCPUs (AMD EPYC, Intel Xeon).", "r²SCAN relaxation in our DFT code, 128 runs (164 atoms): 126 to 999 s each on 16 vCPUs (AMD EPYC, Intel Xeon).", "HSE06 single point in our DFT code, 4 runs (164 atoms): 630 to 1,630 s each on 16 vCPUs (AMD EPYC, Intel Xeon)."]}